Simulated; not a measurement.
{"formula": "NaAgMoCl6", "space_group": "P-31c", "property": "effective masses", "method": {"name": "r²SCAN+U without spin–orbit coupling or phonons, as the bare bands' conductivity masses, averaged over each edge's carriers at 300 K", "program": "The DFT code and BoltzTraP2 26.3.1"}, "notes": ["A carrier's mass is the harmonic mean over directions.", "The distance to the next band is the least at one k-point, among the states within 0.1 eV of the edge.", "A density-of-states mass is that of one band with both spins which would hold as many carriers.", "Spin–orbit coupling splits a degenerate valence top, and can make the holes' density-of-states mass lighter.", "The moments are held in their order, which a real crystal may have lost at 300 K. Another order, even of nearly the same energy, can halve or double a heavy mass.", "These masses can depend strongly on the U, and with the same U two codes differed by a quarter in one of our tests. Real carriers in such a crystal may hop as small polarons, which are left out.", "The remaining notes are on the crystal's structure and ground state.", "The gap in r²SCAN+U may be too narrow, but a U on Mo or W can also open a gap in a crystal that is really a metal.", "r²SCAN+U can choose the wrong magnetic order, or give one to a crystal that really has none."], "caution": "Some of these results are doubtful; see the notes after them.", "values": {"electron_mass_mₑ": 3.7, "electron_masses_by_direction_mₑ": {"in the ab plane": 4.0, "along c": 3.3}, "electron_density_of_states_mass_mₑ": 2.0, "effective_density_of_conduction_states_at_300_K_per_cm3": 7.3e+19, "conduction_bottom_at": "Γ", "distance_to_the_next_conduction_band_of_its_spin_eV": 0.0, "distance_to_the_conduction_bottom_of_the_other_spin_eV": 1.32, "hole_mass_mₑ": 2.3, "hole_masses_by_direction_mₑ": {"in the ab plane": 3.2, "along c": 1.5}, "hole_density_of_states_mass_mₑ": 4.3, "effective_density_of_valence_states_at_300_K_per_cm3": 2.3e+20, "valence_top_at": "Γ", "distance_to_the_next_valence_band_of_its_spin_eV": 0.0, "distance_to_the_valence_top_of_the_other_spin_eV": 0.23}, "structure": {"cell": {"a": 6.635, "c": 11.511}, "sites": [["Na", "2c", "1/3", "2/3", 0.25], ["Ag", "2b", 0, 0, 0], ["Mo", "2d", "2/3", "1/3", 0.25], ["Cl", "12i", 0.0388, 0.3697, 0.6287]], "relaxed_in": "r²SCAN+U (U = 2.7 eV on Mo)", "starting_structure": "a calculated one from the Alexandria database"}, "ground_state": {"method": "r²SCAN+U", "program": "dft", "energy_above_hull_meV_per_atom": 33, "magnetic_order": "ferromagnetic", "kind_of_order_is_decided_in_this_method": false}, "notes_on_the_results": {"notes": ["Two bands of one spin meet at the valence top, to within 5 meV.", "The gap of these bands, 0.69 eV, is well under HSE06's, 1.29, so their edges may be other states than the real ones, or have other shapes.", "The remaining notes are on the crystal's structure and ground state.", "The magnetic order is undecided, since the lowest states are too close to rank with confidence.", "The gap depends on the order: in r²SCAN+U and on the same k-points, another state, with opposed spins and no net moment, has a gap that is 0.20 eV wider."], "on_the_method": {"known_error": "We have no test on magnets or on bands as narrow as its electrons', whose masses depend strongly on the functional and the U, and whose real carriers often hop as small polarons."}}, "run_times": {"this_property": ["r²SCAN+U single point with band energies, 7 runs (18 atoms, 144 k-points, spin-polarised): from 7 s (bands at 1 k-point) to 84 s (bands at 320 k-points) on 16 vCPUs, summing to 3.7 min.", "BoltzTraP2, band interpolation and Boltzmann transport (18 atoms, 8 bands, 430 irreducible k-points): 24 s on 4 vCPUs (AMD EPYC).", "Together these used 61 vCPU-minutes."]}}